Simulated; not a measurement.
{"film": "Mo", "face": "Mo(321)", "precursor": "Mo(PhEt)2", "co_reactants": ["O2", "H2"], "abbreviations": {"PhEt": "ethylbenzene, C8H10"}, "about": "A calculated cycle of thermal atomic layer deposition (ALD), in growth on one face of the film itself, so it says nothing of nucleation on another material. Its values are calculated, and use a measurement only where they say so. The precursor and the process may never have been tried, and volatility wasn't calculated. * marks an adsorbed species, (g) a gas and (s) a solid. Formulas show which atoms are joined, and no multiple bonds.", "caveat": "In rev-vdW-DF2's tests of this slab with Cl, CO and an adatom, a finer k-mesh than the energies' moved an energy of adsorption by up to 0.02 eV (0.9%), a wider cell (where the site was the same) by 0.010 eV (0.5%), and more held layers by 0.007 eV (0.4%), where the percentages are of those energies' mean size.", "series": ["Thermal ALD on Mo(321) with O2 and then H2, in which the metal's precursor changes", "Thermal ALD on Mo(321) from Mo(PhEt)2, in which the co-reactant changes", "Thermal ALD from Mo(PhEt)2 and O2 and then H2, in which the film or its face changes"], "conditions": "Mo(PhEt)2 at 10 Pa for 2 s, then O2 at 100 Pa for 10 s, then H2 at 100 Pa for 10 s, each followed by 5 s in vacuum.", "method": {"slab": "The slab was cut from the crystal at rev-vdW-DF2's lattice (a = 3.149 Å), and is 8.2 Å thick, with its lowest 45% of atoms held. It has narrow (110) terraces, between close-packed steps.", "dft": "Plane-wave PAW DFT in our DFT code. Each adsorbed fragment and each step was calculated alone on a slab about 11 to 14 Å wide. Learned potentials proposed poses and paths, and rev-vdW-DF2 gave the structures and the adsorbates' harmonic vibrations. r²SCAN+rVV10, optB88-vdW and RPBE are single points on those. optB88-vdW is close kin to rev-vdW-DF2, so their agreement shows little. RPBE has no dispersion, and can leave a molecule unbound on those structures, which acts as a false barrier to its landing, so its kinetics means little for bulky precursors.", "network": "The steps were listed by rule: the loss of each ligand, the scissions of small fragments, chosen transfers of H and of ligands, and the ways to volatile products. A step outside that list may be faster. A metal complex or silane that any of our cycles doses is taken only in the pose in which it lands, even where a step makes it on the face. Some have a form that is lower by 0.2 to about 2 eV, so such a step can be far too slow. A larger ligand breaks down only by the one or two routes that a rough search with the learned potential PET-MAD found easiest, and takes H in one order. That choice matters: for one Ru precursor, adding other cycles' carbon fragments cut the growth 7 to 600 times, and the precursor's own deposition thousands of times.", "rates": "Harmonic transition-state theory, on the adsorbates' own modes less a saddle's lowest, with those under 50 cm⁻¹ raised to that, and ideal gases with their full entropy. There's no tunnelling, and equivalent paths count once. Diffusion and a molecule's landing in its adsorbed state are assumed to have no barrier. An atom joins or leaves a solid, with no barrier, as a bare adatom. On a flat face a lone one usually lies well above the solid, so the last ligand may leave more easily at a real step or island. A metal atom can also do so with one of the face's O, as at a kink, and in a further run with one halogen. Either can give etching, which may or may not be real. Where DFT's layers of a compound film's own elements, or of Al or Zn, gather into islands, atoms also pass straight between those and the solids, which can speed etching as well as growth, though a step's values are a lone adatom's. Other atoms first have to leave theirs.", "simulation": "Our own mean-field rate equations, with 15 sites a nm² and nothing fitted to measurements, ran from the clean face for up to 100 cycles. Residues can go on building up for thousands, so even a growth that isn't marked as still changing may later fall, or stop. By-products never return, one with a metal, Si or B but no C or H leaves no faster than its vapour pressure in that functional allows (where it isn't also a reactant, and the calculated solids and 100 Pa of O2 can make it up; RPBE's is often many powers of ten above the others', and can give false etching), and the face keeps its structure. In a cycle, residues stay on top and block the face, and a solid that their chemical potentials favour is only noted. The precursor was also run by itself, on the steps that all its cycles on this face share, and once more with its metal's carbides, nitrides, oxides and phosphides free to grow and one atomic layer of the film within reach. Any carbon of its own can also become graphite, with no barrier, in a third such run, and in no other. In those three its own O, and its N except on a nitride, are crowded as its other fragments are. No other solid has a surface of its own, so the model can miss the growth of an oxide that ends a real window. The cycles ended sooner only where they repeated exactly, or were very slow to integrate. Any others are marked as still changing if their deposit varied by over 5% plus 0.005 atoms a nm² in the last 30, unless they swing. A swing's mean can depend on the time steps. Bare foreign adatoms that are under 1e-20 a site name no solid, unless the face also holds islands of them, or bare carbon chains.", "crowding": "A fragment's binding weakens as in DFT's layers of it, or of one with the same two or more atoms other than H, and steeply beyond the densest, which a small cell can make too sharp for a large ligand. Any other, and NH3, is raised by the layer's spreading pressure times its van der Waals footprint, and if it's volatile by at most its binding. Any attraction in DFT's layers is left out, unless single atoms gather into islands. A gas with a calculated vapour pressure counts as volatile above 1e-4 Pa, a sharp switch that can itself start or stop the growth. Only this cycle's own layers lend their curves, so another cycle on this face may crowd the same fragment differently. A molecule that may lie on top of the layer takes almost no room, so one that evaporates slowly can pile up past a layer. A metal complex's saddle is raised as its reactants are, and any other by the mean of its two sides. There are no hydrogen bonds between unlike species, so NH3 and H2O are hindered too much. In 5678 of our rev-vdW-DF2 calculations of a fragment or a saddle in a layer of another, made after this rule was chosen, the mean rise was 0.52 eV, and 0.80 eV by this rule, whose mean error was 0.50 eV (77% of the rises' mean size). 40% of those layers were of O, CO, Cl or F, and 75% on pure metals. A full layer can jam, since a step's products need their whole size in it, which can give a false lack of growth. Growth can be very sensitive to those sizes: making one residue 7% smaller cut one cycle's a hundredfold, and giving fragments that differ only in H their own sizes, in place of one, moved some onsets by over 200 K, in several functionals alike. The model also assumes that H crowds only H, that bare metal atoms crowd only each other, that a co-reactant's own O, N, halogen, Si, B, Al or Zn species crowd only each other (but for O beside a halide or oxide precursor), and that all the rest crowd each other. In DFT's layers those groups do crowd each other. The assumption stands in for a real layer's defects and for reactions on top of it, so the groups' amounts can add up to more than a real face holds. One further run has a single group. Where a layer was calculated in two cells, and its lone fragment binds more strongly in the wider one than in the narrower, that gain is left out, as is any smaller repulsion."}, "checks_against_measurements": ["This model missed our pass mark against published processes (70% of each outcome right, and temperatures within 50 K, better than guessing their median and 75% in order). So did an earlier version, whose cases guided its changes. It ran at its own doses, on flat faces, and is fitted to no case, but wasn't built blind to any. Growth counted, self-limited or not, at any temperature that the paper tried, unless one foreign solid stayed favoured. The figures are rev-vdW-DF2's. Its new cases are too few for a pass. Of 6 processes that grew the metal, it grew it in 3, but all of those are just old cases with one more dose. In 6 that grew an oxide or a nitride, it grew no metal, but nothing else either. For 7 precursors, its temperatures of decomposition were a mean 219 K from the published ones (42% of the absolute temperature; +162 K with its sign), or 120 K (23%; +40 K) if their carbon can become graphite, against 85 K for guessing their median. Many of the published ones are only upper bounds, and one is disputed. On the old cases, which are no test of the changes, it grew the metal in 19 of the 24 that did (RPBE in 4, and rev-vdW-DF2 in 2 if every adsorbate crowds every other), and wrongly in 3 of the 11 that didn't. It was off by 78 K (16%; +58 K) in 18 lowest reported temperatures of growth, against 47 K for guessing, and by 267 K (50%; +255 K) in 8 of decomposition, or 126 K (24%; +37 K) with graphite, against 86 K. Temperatures outside 50 to 650 °C count as those ends, and without graphite 9 of the 15 precursors didn't decompose below 650 °C. Most of the processes that grew the metal burn the ligands of Ru, Rh or Ir, and none confirms the model's growth from a chloride, or of a silicide or an aluminide.", "Against the tabulated enthalpies of 26 whole reactions of 12 precursors (halides, carbonyls and RuO₄), for each molecule of precursor, the mean absolute error was 1.57 eV (47% of the mean size) in rev-vdW-DF2, 1.59 (47%) in r²SCAN+rVV10, 1.94 (57%) in optB88-vdW and 1.76 (52%) in RPBE. Every one was too far uphill in every method, so the methods' spread doesn't show this error. VASP repeated three of them in all but RPBE, and was a further 0.05 to 0.36 eV uphill (2% to 13% of the error). In rev-vdW-DF2, 93 differences between them of over 0.3 eV (5.1 on average) were 15% off, and 95% had the right sign. So rev-vdW-DF2 missed our pass mark (0.5 eV and 15%). For 3 that burn two precursors' ligands, the mean absolute error was 5.53 eV (8.9% of the mean size) in rev-vdW-DF2, 4.46 (7.1%) in r²SCAN+rVV10, 5.67 (9.1%) in optB88-vdW and 4.88 (7.8%) in RPBE. So rev-vdW-DF2 missed our pass mark (the same).", "Against 15 barriers of small molecules on Ru, Rh, Ir and NiAl, derived from measurements (three are those of functionals that match molecular beams, one of them RPBE), the mean absolute error was 0.41 eV (46% of the mean size) in rev-vdW-DF2, 0.50 (55%) in r²SCAN+rVV10, 0.35 (39%) in optB88-vdW and 0.16 (18%) in RPBE. On average rev-vdW-DF2 put the 7 from the gas 0.56 eV (77%) too low, the 5 splittings on the surface 0.29 eV (31%) too low and the 3 recombinations 0.28 eV (22%) too high. In rev-vdW-DF2, 29 differences between them of over 0.2 eV (0.87 on average) were 58% off, and 86% had the right sign. So rev-vdW-DF2 missed our pass mark (0.2 eV and 25%, with differences under 50% off and 85% right in sign). RPBE met it. Trends between faces are barely tested. No measured case had a halogen, a precursor or a large ligand, or was on Mo or a silicide.", "Against 9 binding energies of H, O and small molecules on Ru, Rh and Ir, derived from measurements, the mean absolute error was 0.33 eV (29% of the mean size) in rev-vdW-DF2, 0.49 (43%) in r²SCAN+rVV10, 0.33 (29%) in optB88-vdW and 0.29 (25%) in RPBE. In rev-vdW-DF2, all of them were too strong. RPBE's error is mostly that of NH₃ and two alkanes, which it binds too weakly or not at all. In rev-vdW-DF2, 7 differences between them of over 0.2 eV (0.61 on average) were 25% off, and 100% had the right sign. So rev-vdW-DF2 missed our pass mark (0.2 eV and 25%, with differences under 50% off and 85% right in sign). Trends between faces are barely tested. No measured case had a halogen, a precursor or a large ligand, or was on Mo or a compound."], "this_network": {"fragments": 78, "steps": {"with a saddle": 138, "with no saddle on their lowest proposed path": 3, "with an estimated top": 1}, "layers": 11}, "how_steps_are_given": "All are for the bare face, and count from reactants that lie apart, so crowding changes them. A rate is the constant times each reactant's coverage, and a landing's is for one site at its dose's pressure. The bonds and the prefactor are rev-vdW-DF2's, and the prefactor goes with the electronic barrier at 300 °C. The lists of fastest steps rank only scissions, chosen transfers and desorption, and not additions or most other reverse steps, which may be faster.", "cycle": {"simulation": "rev-vdW-DF2's at 375 °C", "outcome": "self-limited growth", "its last cycle's balance for each Mo atom, to two figures, without traces but with side reactions, which an endless supply of gas can make huge": "Mo(PhEt)2(g) + 0.87 O2(g) → Mo(s) + 1.6 PhEt(g) + 0.33 cyclo[C(CHCH2)CHCHCHCHCH](g) + 0.7 CO2(g) + 0.21 CO(g) + 0.77 H2(g) + 0.13 H2O(g)", "doubt": "On a real face they may stay, or react in another way.", "route": "One closed route along that cycle's net flows, for one unit of Mo. Others run beside it, so its net reaction needn't be the balance. On balance this route takes up no O2 and H2.", "net": {"reaction": "Mo(PhEt)2(g) → Mo(s) + 2 PhEt(g)", "electronic energy, and free energy at 200, 300 and 400 °C with each gas at 1 bar, in eV": {"rev-vdW-DF2": [-1.35, -2.31, -2.52, -2.72], "r²SCAN+rVV10": [-1.34, -2.31, -2.51, -2.71], "optB88-vdW": [-1.43, -2.4, -2.6, -2.8], "RPBE": [-1.84, -2.81, -3.01, -3.21]}, "agreement": "The functionals agree on the sign at 300 °C, where they differ by up to 0.50 eV, or 19% of its mean size.", "by_other_methods": {"about": "Enthalpy at 298 K, partly from measurement. The gases and the solid's free atoms are in each method, in Gaussians, with rev-vdW-DF2's vibrations. The atoms condense by their elements' measured enthalpies of sublimation (CRC Handbook, 2000), and a compound forms from its elements in rev-vdW-DF2. It has no spin–orbit coupling, whose lowering of a heavy atom would put deposition further downhill. No rate or simulation uses it. Against the tabulated enthalpies of 12 reductions of gaseous halides and oxides by H₂, the mean absolute error was 0.46 eV (20% of the mean size) in ωB97M-V, 0.55 (23%) in ωB97M(2) and 0.35 (15%) in CCSD(T). So ωB97M-V missed our pass mark (0.5 eV and 15%). On the 26 reactions by which the slabs' methods were checked, the mean absolute error was 0.72 eV (21% of the mean size) in ωB97M-V, 0.85 (25%) in ωB97M(2) and 0.32 (9.4%) in CCSD(T). On the 3 that burn ligands, the mean absolute error was 1.68 eV (2.7% of the mean size) in ωB97M-V, 1.68 (2.7%) in ωB97M(2) and 0.32 (2.1%) in CCSD(T) (on the 1 that gave a value). No scored case had Rh or Ir.", "enthalpy_at_25_°C_eV": {"CCSD(T)": -1.45, "ωB97M-V": -2.01, "ωB97M(2)": -1.09}}}, "doses": [{"dose": "Mo(PhEt)2", "sum": "Mo(PhEt)2(g) → Mo(s) + 2 PhEt(g)", "steps": [{"step": "Mo(PhEt)2(g) → Mo(PhEt)2*", "rev-vdW-DF2": [-5.75, 0.0, 3.7, 3.6, 3.6], "r²SCAN+rVV10": [-6.38, 0.0, 3.7, 3.6, 3.6], "optB88-vdW": [-5.53, 0.0, 3.7, 3.6, 3.6], "RPBE": [-2.89, 0.0, 3.7, 3.6, 3.6]}, {"step": "Mo(PhEt)2* → Mo(PhEt)* + PhEt*", "rev-vdW-DF2": [-0.47, 0.33, 9.3, 10.0, 10.4], "r²SCAN+rVV10": [-0.58, 0.38, 8.8, 9.6, 10.1], "optB88-vdW": [-0.36, 0.26, 10.0, 10.6, 10.9], "RPBE": [-0.09, 0.27, 9.9, 10.5, 10.9], "bonds_at_the_saddle": "Mo–C 3.25 Å", "log10_prefactor": 12.9}, {"step": "PhEt* → PhEt(g)", "times": "2", "rev-vdW-DF2": [2.62, 2.62, -10.0, -5.0, -1.6], "r²SCAN+rVV10": [3.01, 3.01, -14.1, -8.4, -4.5], "optB88-vdW": [2.41, 2.41, -7.8, -3.2, 0.0], "RPBE": [0.84, 0.84, 9.0, 10.7, 11.8], "log10_prefactor": 18.0}, {"step": "MoO(PhEt)* → MoO* + PhEt*", "rev-vdW-DF2": [0.06, 0.74, 4.3, 5.7, 6.8], "r²SCAN+rVV10": [0.05, 0.82, 3.4, 5.0, 6.2], "optB88-vdW": [0.05, 0.62, 5.5, 6.8, 7.7], "RPBE": [-0.15, 0.52, 6.6, 7.7, 8.4], "bonds_at_the_saddle": "Mo–C 3.21 Å", "log10_prefactor": 12.3}, {"step": "MoO* → Mo(s) + O*, as at a kink, with no saddle by assumption", "reaction_energy_eV": {"rev-vdW-DF2": -0.34, "r²SCAN+rVV10": -0.37, "optB88-vdW": -0.3, "RPBE": -0.28}}, {"step": "Mo(PhEt)* + O* → MoO(PhEt)*", "rev-vdW-DF2": [-0.08, 3.2, 4.9, 6.0], "r²SCAN+rVV10": [-0.07, 0.95, 2.5, 4.3, 5.5], "optB88-vdW": [-0.12, 0.85, 3.5, 5.1, 6.2], "RPBE": [-0.1, 0.79, 4.1, 5.6, 6.7], "bonds_at_the_saddle": "Mo–O 3.13 Å", "log10_prefactor": 12.6}]}]}, "competing_reactions": {"fastest_steps_of_each_reactant_and_ligand": {"Mo(PhEt)2*": [{"step": "Mo(PhEt)2* → Mo(PhEt)* + PhEt*", "values": "as above"}, {"step": "Mo(PhEt)2* → Mo(cyclo[C(CHCH3)CHCHCHCHCH])(PhEt)* + H*", "rev-vdW-DF2": [-0.76, 0.42, 9.4, 9.9, 10.3], "r²SCAN+rVV10": [-0.94, 0.43, 9.2, 9.8, 10.2], "optB88-vdW": [-0.68, 0.51, 8.4, 9.1, 9.6], "RPBE": [-0.1, 0.77, 5.7, 6.8, 7.7], "bonds_at_the_saddle": "C–H 1.57 Å", "log10_prefactor": 13.6}, {"step": "Mo(PhEt)2* + O* → Mo(cyclo[C(CHCH3)CHCHCHCHCH])(PhEt)* + OH*", "rev-vdW-DF2": [0.02, 1.41, -1.0, 1.3, 3.0], "r²SCAN+rVV10": [-0.09, 1.45, -1.4, 1.0, 2.8], "optB88-vdW": [0.1, 1.4, -0.9, 1.4, 3.1], "RPBE": [0.56, 1.76, -4.7, -1.7, 0.5], "bonds_at_the_saddle": "C–H 1.62 Å, H–O 1.08 Å", "log10_prefactor": 13.8}, {"step": "Mo(PhEt)2* → Mo(PhEt)2(g)", "rev-vdW-DF2": [5.75, 5.75, -44.2, -33.4, -25.8], "r²SCAN+rVV10": [6.38, 6.38, -50.9, -38.9, -30.5], "optB88-vdW": [5.53, 5.53, -41.9, -31.5, -24.2], "RPBE": [2.89, 2.89, -13.7, -8.2, -4.4], "log10_prefactor": 17.2}], "O2*": [{"step": "O2* → 2 O*", "note": "Its lowest proposed path had no saddle. Any further barrier is the height of a pose on that path over the lowest one.", "rev-vdW-DF2": [-4.68, 0.0, 13.0, 13.1, 13.1], "r²SCAN+rVV10": [-4.94, 0.0, 13.0, 13.1, 13.1], "optB88-vdW": [-4.68, 0.0, 13.0, 13.1, 13.1], "RPBE": [-4.44, 0.0, 13.0, 13.1, 13.1], "log10_prefactor": 13.1}, {"step": "O2* → O2(g)", "rev-vdW-DF2": [3.82, 3.82, -23.7, -16.7, -11.8], "r²SCAN+rVV10": [3.92, 3.92, -24.7, -17.6, -12.6], "optB88-vdW": [3.86, 3.86, -24.1, -17.1, -12.1], "RPBE": [3.13, 3.13, -16.4, -10.7, -6.7], "log10_prefactor": 16.9}], "H2*": [{"step": "H2* → 2 H*", "rev-vdW-DF2": [-1.09, 0.04, 13.0, 13.1, 13.1], "r²SCAN+rVV10": [-1.22, 0.01, 13.0, 13.1, 13.1], "optB88-vdW": [-1.1, 0.05, 13.0, 13.1, 13.1], "RPBE": [-1.1, 0.03, 13.0, 13.1, 13.1], "bonds_at_the_saddle": "H–H 1.11 Å", "log10_prefactor": 13.4}, {"step": "H2* → H2(g)", "rev-vdW-DF2": [0.44, 0.44, 10.3, 11.0, 11.5], "r²SCAN+rVV10": [0.57, 0.57, 8.9, 9.9, 10.5], "optB88-vdW": [0.41, 0.41, 10.6, 11.3, 11.8], "RPBE": [0.27, 0.27, 12.1, 12.5, 12.8], "log10_prefactor": 14.9}], "PhEt*": [{"step": "PhEt* → cyclo[C(CHCH3)CHCHCHCHCH]* + H*", "rev-vdW-DF2": [-0.94, 0.18, 11.9, 12.1, 12.3], "r²SCAN+rVV10": [-1.07, 0.19, 11.8, 12.0, 12.2], "optB88-vdW": [-0.92, 0.19, 11.9, 12.1, 12.2], "RPBE": [-0.8, 0.29, 10.8, 11.2, 11.5], "bonds_at_the_saddle": "C–H 1.44 Å", "log10_prefactor": 13.7}, {"step": "PhEt* + O* → cyclo[C(CHCH3)CHCHCHCHCH]* + OH*", "rev-vdW-DF2": [-0.16, 1.14, 1.4, 3.3, 4.7], "r²SCAN+rVV10": [1.19, 0.8, 2.9, 4.3], "optB88-vdW": [-0.15, 1.16, 1.2, 3.2, 4.6], "RPBE": [-0.14, 1.26, 0.1, 2.2, 3.8], "bonds_at_the_saddle": "C–H 1.44 Å, H–O 1.20 Å", "log10_prefactor": 13.3}, {"step": "PhEt* → PhEt(g)", "values": "as above"}]}, "the_precursor_alone": {"gases_given_off_less_taken_up_per_nm2": {"H2(g)": 7.8, "Mo(PhEt)2(g)": -0.78}, "left_on_each_nm2": {"C2*": 5.0, "C*": 2.4}, "one_of_its_routes": "Mo(PhEt)2(g) → Mo(s) + 10 H2(g) + 8 C2*", "steps": [{"step": "Mo(PhEt)2(g) → Mo(PhEt)2*", "values": "as above"}, {"step": "Mo(PhEt)2* → Mo(PhEt)* + PhEt*", "values": "as above"}, {"step": "Mo(PhEt)* → Mo(cyclo[C(CHCH3)CHCHCHCHCH])* + H*", "rev-vdW-DF2": [-0.58, 0.34, 10.0, 10.6, 11.0], "r²SCAN+rVV10": [-0.63, 0.43, 9.1, 9.8, 10.4], "optB88-vdW": [-0.69, 0.27, 10.7, 11.2, 11.5], "RPBE": [0.1, 12.5, 12.7, 12.8], "bonds_at_the_saddle": "C–H 1.49 Å", "log10_prefactor": 13.6}, {"step": "Mo(cyclo[C(CHCH3)CHCHCHCHCH])* → Mo* + cyclo[C(CHCH3)CHCHCHCHCH]*", "note": "Its lowest proposed path had no saddle. Any further barrier is the height of a pose on that path over the lowest one.", "rev-vdW-DF2": [-0.19, 10.9, 11.2, 11.4], "r²SCAN+rVV10": [-0.25, 0.2, 11.1, 11.4, 11.6], "optB88-vdW": [-0.11, 0.29, 10.2, 10.6, 10.9], "RPBE": [0.05, 0.45, 8.4, 9.2, 9.7], "log10_prefactor": 13.1}, {"step": "PhEt* → cyclo[C(CHCH3)CHCHCHCHCH]* + H*", "values": "as above"}, {"step": "cyclo[C(CHCH3)CHCHCHCHCH]* → cyclo[C(CHCH2)CHCHCHCHCH]* + H*", "times": "2", "rev-vdW-DF2": [-0.49, 0.36, 10.1, 10.5, 10.9], "r²SCAN+rVV10": [-0.61, 0.34, 10.3, 10.7, 11.0], "optB88-vdW": [-0.43, 0.42, 9.4, 10.0, 10.4], "RPBE": [-0.31, 0.41, 9.5, 10.1, 10.5], "bonds_at_the_saddle": "C–H 1.48 Å", "log10_prefactor": 13.7}, {"step": "cyclo[C(CHCH2)CHCHCHCHCH]* → cyclo[C(CHCH)CHCHCHCHCH]* + H*", "times": "2", "rev-vdW-DF2": [-0.24, 0.84, 6.2, 7.5, 8.4], "r²SCAN+rVV10": [-0.31, 5.8, 7.2, 8.1], "optB88-vdW": [-0.19, 0.97, 4.9, 6.4, 7.4], "RPBE": [-0.16, 1.17, 2.8, 4.6, 5.9], "bonds_at_the_saddle": "C–H 1.72 Å", "log10_prefactor": 14.9}, {"step": "cyclo[C(CHCH)CHCHCHCHCH]* → cyclo[C(CHCH)CCHCHCHCH]* + H*", "times": "2", "rev-vdW-DF2": [-0.2, 0.78, 6.3, 7.4, 8.2], "r²SCAN+rVV10": [-0.21, 0.84, 5.6, 6.9, 7.8], "optB88-vdW": [-0.09, 0.94, 4.6, 6.0, 7.0], "RPBE": [0.13, 1.14, 2.4, 4.3, 5.6], "bonds_at_the_saddle": "C–H 1.62 Å", "log10_prefactor": 14.3}, {"step": "cyclo[C(CHCH)CCHCHCHCH]* → cyclo[C(CHCH)CCCHCHCH]* + H*", "times": "2", "rev-vdW-DF2": [-0.97, 0.15, 12.4, 12.6, 12.7], "r²SCAN+rVV10": [-1.05, 0.16, 12.4, 12.5, 12.7], "optB88-vdW": [-0.99, 0.18, 12.1, 12.3, 12.5], "RPBE": [-1.05, 0.16, 12.4, 12.6, 12.7], "bonds_at_the_saddle": "C–H 1.44 Å", "log10_prefactor": 13.9}, {"step": "cyclo[C(CHCH)CCCHCHCH]* → cyclo[C(CHC)CCCHCHCH]* + H*", "times": "2", "rev-vdW-DF2": [-0.5, 0.44, 9.8, 10.4, 10.9], "r²SCAN+rVV10": [-0.57, 0.49, 9.3, 10.0, 10.6], "optB88-vdW": [-0.52, 0.46, 9.6, 10.3, 10.8], "RPBE": [-0.54, 0.47, 9.5, 10.2, 10.7], "bonds_at_the_saddle": "C–H 1.68 Å", "log10_prefactor": 14.3}, {"step": "cyclo[C(CHC)CCCHCHCH]* → cyclo[C(CC)CCCHCHCH]* + H*", "times": "2", "rev-vdW-DF2": [-0.19, 1.03, 3.6, 5.3, 6.5], "r²SCAN+rVV10": [-0.28, 1.06, 3.2, 5.0, 6.2], "optB88-vdW": [-0.2, 1.04, 3.4, 5.2, 6.4], "RPBE": [-0.18, 1.07, 3.0, 4.9, 6.1], "bonds_at_the_saddle": "C–H 1.68 Å", "log10_prefactor": 14.3}, {"step": "cyclo[C(CC)CCCHCHCH]* → CCHCHCHC(C)CC*", "times": "2", "rev-vdW-DF2": [0.15, 4.9, 6.4, 7.5], "r²SCAN+rVV10": [0.03, 0.86, 5.1, 6.6, 7.7], "optB88-vdW": [0.21, 0.97, 4.0, 5.7, 6.9], "RPBE": [4.9, 6.4, 7.5], "bonds_at_the_saddle": "C–C 2.07 Å", "log10_prefactor": 14.2}, {"step": "CCHCHCHC(C)CC* → CCHCHCHCC* + C2*", "times": "2", "rev-vdW-DF2": [-0.79, 0.34, 9.9, 10.5, 11.0], "r²SCAN+rVV10": [-0.86, 0.36, 9.7, 10.3, 10.8], "optB88-vdW": [-0.79, 0.35, 9.8, 10.4, 10.9], "RPBE": [-0.87, 0.34, 9.8, 10.5, 10.9], "bonds_at_the_saddle": "C–C 1.95 Å", "log10_prefactor": 13.5}, {"step": "CCHCHCHCC* → CCCHCHCC* + H*", "times": "2", "rev-vdW-DF2": [-0.13, 0.95, 4.9, 6.4, 7.4], "r²SCAN+rVV10": [-0.28, 1.01, 4.2, 5.8, 7.0], "optB88-vdW": [-0.16, 1.0, 4.4, 5.9, 7.1], "RPBE": [-0.32, 1.06, 3.7, 5.4, 6.6], "bonds_at_the_saddle": "C–H 1.71 Å", "log10_prefactor": 14.7}, {"step": "CCCHCHCC* → CCCHCCC* + H*", "times": "2", "rev-vdW-DF2": [0.08, 1.0, 3.7, 5.3, 6.5], "r²SCAN+rVV10": [0.0, 1.02, 3.5, 5.2, 6.3], "optB88-vdW": [0.1, 1.1, 2.7, 4.5, 5.7], "RPBE": [0.23, 1.23, 1.3, 3.4, 4.8], "bonds_at_the_saddle": "C–H 1.52 Å", "log10_prefactor": 14.2}, {"step": "CCCHCCC* → CHCCC* + C2*", "times": "2", "rev-vdW-DF2": [-0.64, 0.66, 7.1, 8.1, 8.9], "r²SCAN+rVV10": [-0.7, 0.68, 6.9, 8.0, 8.8], "optB88-vdW": [-0.49, 0.84, 5.2, 6.6, 7.6], "RPBE": [-0.47, 0.85, 5.1, 6.5, 7.5], "bonds_at_the_saddle": "C–C 1.93 Å", "log10_prefactor": 14.0}, {"step": "CHCCC* → CHC* + C2*", "times": "2", "rev-vdW-DF2": [-0.75, 0.38, 9.3, 10.0, 10.5], "r²SCAN+rVV10": [-0.92, 0.38, 9.3, 10.0, 10.5], "optB88-vdW": [-0.83, 0.37, 9.4, 10.1, 10.5], "RPBE": [-0.84, 0.39, 9.2, 9.9, 10.4], "bonds_at_the_saddle": "C–C 1.95 Å", "log10_prefactor": 13.3}, {"step": "CHC* → C2* + H*", "times": "2", "rev-vdW-DF2": [-0.21, 0.73, 6.6, 7.7, 8.6], "r²SCAN+rVV10": [-0.31, 0.73, 6.5, 7.7, 8.5], "optB88-vdW": [-0.24, 0.76, 6.2, 7.4, 8.3], "RPBE": [-0.24, 0.77, 6.1, 7.3, 8.2], "bonds_at_the_saddle": "C–H 1.43 Å", "log10_prefactor": 14.1}, {"step": "2 H* → H2*", "times": "10", "rev-vdW-DF2": [1.09, 1.13, 1.6, 3.8, 5.3], "r²SCAN+rVV10": [1.22, 1.23, 0.1, 2.6, 4.3], "optB88-vdW": [1.1, 1.15, 1.4, 3.6, 5.1], "RPBE": [1.1, 1.13, 1.5, 3.7, 5.2], "bonds_at_the_saddle": "H–H 1.11 Å", "log10_prefactor": 13.7}, {"step": "H2* → H2(g)", "times": "10", "values": "as above"}, {"step": "Mo* → Mo(s)", "reaction_energy_eV": {"rev-vdW-DF2": -0.52, "r²SCAN+rVV10": -0.58, "optB88-vdW": -0.5, "RPBE": -0.5}}]}, "by_thermodynamics": {"about": "Each reactant's most favourable overall reaction by itself or with the film, whatever its rate, among the calculated solids and this network's gases, by rev-vdW-DF2's free energy at 300 °C.", "Mo(PhEt)2": {"reaction": "31 Mo(s) + Mo(PhEt)2(g) → 16 Mo2C(s) + 10 H2(g)", "electronic energy, and free energy at 200, 300 and 400 °C with each gas at 1 bar, in eV": {"rev-vdW-DF2": [-8.81, -16.41, -17.45, -18.54], "r²SCAN+rVV10": [-7.02, -14.62, -15.66, -16.75], "optB88-vdW": [-8.04, -15.63, -16.67, -17.76], "RPBE": [-4.61, -12.21, -13.25, -14.34]}, "agreement": "The functionals agree on the sign at 300 °C, where they differ by up to 4.20 eV, or 27% of its mean size."}, "O2": {"reaction": "Mo(s) + O2(g) → MoO2(s)", "electronic energy, and free energy at 200, 300 and 400 °C with each gas at 1 bar, in eV": {"rev-vdW-DF2": [-6.27, -5.32, -5.13, -4.94], "r²SCAN+rVV10": [-6.48, -5.53, -5.34, -5.15], "optB88-vdW": [-6.56, -5.61, -5.42, -5.23], "RPBE": [-5.19, -4.23, -4.04, -3.86]}, "agreement": "The functionals agree on the sign at 300 °C, where they differ by up to 1.38 eV, or 28% of its mean size."}, "H2": "none"}, "decomposition_in_the_gas": {"method": "Single points in Gaussian bases in our DFT code, on PBE0-D3(BJ) structures, for the single steps that a search with the learned potential OrbMol-v2 found likeliest. Saddles have transition-state theory's rates, and bonds that break without one a ceiling, from rejoining at every collision. The rates are for 10 Pa of the vapour in 100 Pa of N2, and are forward ones alone, so less is lost where the products rejoin. Surfaces, chains and routes of several steps aren't counted, and can be far faster. Against 5 measured rates of silanes' and aluminium alkyls' eliminations at high pressure, the rates were off by a mean factor of 18.1 in ωB97M-V, 19.8 in PBE0-D3(BJ) and 86.0 in r²SCAN-D4. As free-energy barriers, in ωB97M-V, 8 differences between them of over 0.2 eV (0.68 on average) were 29% off, and 100% had the right sign. So ωB97M-V missed our pass mark (tenfold, with differences under 50% off and 85% right in sign). No transition metal's rate was checked, nor the slowing at low pressure. These rates aren't in the simulation.", "Mo(PhEt)2": {"fastest_at_400_°C": "Mo(PhEt)2 → Mo(cyclo[C(CH2)CHCHCHCHCH])(PhEt) + CH3", "log10 of a ceiling on the calculated channels' forward rate per second at 200, 300 and 400 °C": {"ωB97M-V": [-14.9, -8.8, -4.5], "PBE0-D3(BJ)": [-14.3, -8.4, -4.2], "r²SCAN-D4": [-11.4, -6.0, -2.1], "ωB97M(2)": [-17.5, -11.0, -6.4]}}, "O2": {"fastest_at_400_°C": "O2 → 2 O", "log10 of a ceiling on the calculated channels' forward rate per second at 200, 300 and 400 °C": {"ωB97M-V": [-48.3, -38.7, -32.0], "PBE0-D3(BJ)": [-49.1, -39.4, -32.5], "r²SCAN-D4": [-51.4, -41.2, -34.1], "ωB97M(2)": [-47.9, -38.4, -31.7], "CCSD(T)": [-45.8, -36.6, -30.2]}}, "H2": {"fastest_at_400_°C": "H2 → 2 H", "log10 of a ceiling on the calculated channels' forward rate per second at 200, 300 and 400 °C": {"ωB97M-V": [-39.8, -31.6, -25.8], "PBE0-D3(BJ)": [-38.0, -30.1, -24.5], "r²SCAN-D4": [-39.4, -31.3, -25.6], "ωB97M(2)": [-39.8, -31.6, -25.8], "CCSD(T)": [-40.2, -31.9, -26.1]}}}}, "simulated_growth": {"about": "Simulated every 25 °C. Growth is the metal's atoms a nm² in the last cycle, and counts from 0.15. It's unlimited, as in chemical vapour deposition, if it's over 30 or if a dose of the precursor by itself still deposits over a quarter as much after 200 to 1,900 s of it, on the shared steps, which lack any traps or routes that this cycle's add. That deposit may then still be changing, by tenfold or more. What one reactant deposits otherwise is named at about that share, and etching is a net loss of the metal. Such rates assume an endless supply of gas. Self-limited growth needn't be saturated, since the cycle may clear the residues that stop a reactant by itself. A window is where growth is self-limited, the metal's share of the deposit is within 9 at.% of the film's, the precursor doesn't go on depositing with its residues, and no foreign solid is named. One is named only if it's favoured at the end of every dose (in unlimited growth, of the precursor's), among the elements and the incomplete set of compounds, nearly all binary, that were calculated. The face also has to hold over one atom a nm² of each of its foreign elements, even if only in whole ligands, so a solid may be favoured within a window too. Of several, the one that gains most for each of its atoms is named, though another may be more stable. Wherever growth passed those tests as self-limited, up to five cycles were also run with the precursor's dose 100 times as long, and likewise with that of any co-reactant with Al or Zn. The precursor's part of a deposit is its metal, and that co-reactant's is all the rest. Unless that part was then under 4.5 atoms a nm², or under 7.5 times the usual growth, whole runs followed with the dose 10 and 100 times as long, and one that swings gives its mean. A rise from one length to the next is steep if each usual dose's length adds over 0.15 atoms a nm², and over a quarter of the usual growth. Growth doesn't count as self-limited where that part passes 45 atoms a nm² (80 for the precursor on a metal, with a co-reactant of Si or B, or with one of Al or Zn where the precursor alone deposits under 0.15) with or after a steep rise, even if it then levels off. Where the hundredfold dose gave under 45, but over 13.5 and over 22.5 times the usual growth, a dose 1,000 times as long was run too, which counts only if its own rise is steep. All those runs start from the clean face, which a longer dose can poison sooner, so a rise can be missed. All four functionals put every checked deposition from a halide, a carbonyl or RuO4 too far uphill, by about half of its enthalpy's mean size, so a lack of growth, or etching, may be false even where they agree.", "doubt": "In the model all sites are alike, and each fragment and top has the best place that was found, so on this face every site can act as the step's edge, and the terraces have no paths of their own. As the precursor lands, a ligand already lets go of much of its hold on the metal, so its binding includes that, and its first barriers aren't those of the whole molecule. Whether a search finds such a form is partly chance, and can make similar precursors' binding differ by over 2 eV. The precursor's carbon has no sink in the model's main runs, so any that stays shuts the face, and limits the growth by assumption. A lack of deposition by the precursor alone, or a window's upper end, is therefore no sign that it's stable. Only bare C atoms and chains become graphite, so any other fragments can jam the face, and delay that by over 100 K. That rate is an upper bound, and the pressure can be several powers of ten off, so any etching, onset or end of growth there is unsure. Near or below the simulated amounts of C* and O*, DFT's layers rebuild the face or react, so their saturation is unsure, and a real face may go on reacting. Whether rev-vdW-DF2 has a window rests on which adsorbates are assumed to crowd each other.", "rev-vdW-DF2": {"outcomes": {"50 to 300 °C": "no growth of Mo, with solid MoO2 favoured", "325 °C": "self-limited growth, with solid MoO2 favoured", "350 to 475 °C": "self-limited growth", "500 to 650 °C": "unlimited growth, with solid MoC favoured"}, "°C": [100, 150, 200, 250, 300], "Mo in a cycle": [0, 0, 0, 0, 0], "Mo from the precursor alone, with no sink for its carbon": [0, 0, 0, 0, 0, 0], "Mo from the precursor alone, if its residues can form solids, and its carbon graphite, with no barrier": [0, 0, 2.3, 120000, 120000], "atoms a nm² in a cycle with longer doses of Mo(PhEt)2": {"325 °C": {"times as long": [1, 10, 100, 1000], "Mo": [35, 65]}, "350 °C": {"times as long": [1, 10, 100], "Mo": [23, 40]}}, "C left in broken ligands by its first dose": [12], "at_300_°C_where_the_cycles_give_no_growth": {"left_on_each_nm2": {"O*": 21}, "most_limiting_step": "Mo(PhEt)* → Mo(cyclo[C(CHCH3)CHCHCHCHCH])* + H*, in the dose and purge of H2. Its barrier on the bare face is 0.34 eV. Made ten times faster both ways, it raises the growth a few cycles later from 3.1e-06 to 2.7e-05, the most of 34 tried that pile up no residue. Over the last 20 of 200 more cycles the mean growth is 2.8e-05 with that haste, and 2.9e-06 without."}}, "r²SCAN+rVV10": {"outcomes": {"50 to 375 °C": "no growth of Mo, with solid MoO2 favoured", "400 to 650 °C": "self-limited growth"}, "°C": [100, 150, 200, 250, 300], "Mo in a cycle": [0, 0, 0, 0, 0, 0], "Mo from the precursor alone, with no sink for its carbon": [0, 0, 0.0057, 0, 0, 0, 0], "Mo from the precursor alone, if its residues can form solids, and its carbon graphite, with no barrier": [0, 0], "at_375_°C_where_the_cycles_give_no_growth": {"left_on_each_nm2": {"O*": 20, "H*": 0.099}, "most_limiting_step": "2 OH* → H2O* + O*, in the dose and purge of H2. Its barrier on the bare face is 1.05 eV. Made ten times faster both ways, it raises the growth a few cycles later from 2.3e-05 to 0.11, the most of 33 tried that pile up no residue. Over the last 20 of 200 more cycles the mean growth is 0.11 with that haste, and 2.3e-05 without."}}, "optB88-vdW": {"outcomes": {"50 to 300 °C": "no growth of Mo, with solid MoO2 favoured", "325 °C": "growth, with solid MoO2 favoured; the deposit rises steeply with a longer dose of Mo(PhEt)2, to several layers", "350 °C": "unlimited growth, with solid MoC favoured", "375 to 575 °C": "unlimited growth, with solid MoC favoured; the precursor by itself deposits more if its residues can form Mo2C", "600 °C": "unlimited growth, with solid MoC favoured; the precursor by itself deposits more if its residues can form MoC", "625 to 650 °C": "unlimited growth, with solid MoC favoured"}, "°C": [100, 150, 200, 250, 300], "Mo in a cycle": [0, 0, 0, 0, 0], "Mo from the precursor alone, with no sink for its carbon": [0, 0.0067, 0, 0, 0, 0, 0], "the same if its residues can form solids": [0, 0.0067, 0, 0, 0, 0], "Mo from the precursor alone, if its residues can form solids, and its carbon graphite, with no barrier": [0, 120000], "atoms a nm² in a cycle with longer doses of Mo(PhEt)2": {"325 °C": {"times as long": [1, 10, 100], "Mo": [170, 960]}}, "C left in broken ligands by its first dose": [17, 12], "at_300_°C_where_the_cycles_give_no_growth": {"left_on_each_nm2": {"O*": 22}, "most_limiting_step": "2 OH* → H2O* + O*, in the dose and purge of H2. Its barrier on the bare face is 0.99 eV. Made ten times faster both ways, it raises the growth a few cycles later from 3.7e-08 to 4.4e-06, the most of 1 tried that pile up no residue. Over the last 20 of 200 more cycles the mean growth is 4.4e-06 with that haste, and 1.8e-08 without."}}, "RPBE": {"outcomes": {"50 to 225 °C": "no growth of Mo, with solid Mo4O11 favoured", "250 to 275 °C": "unlimited growth, with solid Mo2C favoured", "300 to 350 °C": "unlimited growth, with solid Mo2C favoured; the precursor by itself deposits more if its residues can form Mo2C", "375 °C": "unlimited growth; the precursor by itself deposits more if its residues can form Mo2C", "400 to 650 °C": "unlimited growth, with solid Mo2C favoured; the precursor by itself deposits more if its residues can form Mo2C"}, "°C": [100, 150, 200, 250, 300], "Mo in a cycle": [0, 0, 0, 110000, 110000], "Mo from the precursor alone, with no sink for its carbon": [0, 0, 0, 0, 0, 0, 0], "the same if its residues can form solids": [0, 0, 0, 0, 34000, 68000, 120000], "Mo from the precursor alone, if its residues can form solids, and its carbon graphite, with no barrier": [0, 150000, 140000, 130000, 120000, 0, 120000], "C left in broken ligands by its first dose": [15, 15], "at_225_°C_where_the_cycles_give_no_growth": {"left_on_each_nm2": {"MoO3*": 3.5, "O*": 3.3, "H*": 0.089}, "most_limiting_step": "Mo(PhEt)* → Mo(cyclo[C(CHCH3)CHCHCHCHCH])* + H*, in the dose and purge of Mo(PhEt)2. Its barrier on the bare face is 0.10 eV. Made ten times faster both ways, it raises the growth a few cycles later from 1.5e-06 to 2.3e-06, the most of 1 tried that pile up no residue. Over the last 20 of 200 more cycles the mean growth is 1.7e-06 with that haste, and 5e-07 without."}}, "rev-vdW-DF2, if every adsorbate crowds every other": {"50 to 125 °C": "no growth of Mo, with solid MoO2 favoured", "150 to 250 °C": "no growth of Mo, with solid C favoured", "275 to 350 °C": "no growth of Mo, with solid MoO2 favoured", "375 to 575 °C": "no growth of Mo, with solid MoO2 favoured; the precursor by itself deposits more if its residues can form Mo2C", "600 to 625 °C": "no growth of Mo, with solid MoO2 favoured", "650 °C": "no growth of Mo, with solid MoO2 favoured; the precursor by itself deposits more if its residues can form MoC"}}, "one_simulated_cycle": {"about": "Only the largest amounts are given.", "doses": [{"dose": "Mo(PhEt)2", "gases_given_off_less_taken_up": {"PhEt(g)": 24, "cyclo[C(CHCH2)CHCHCHCHCH](g)": 5.2}, "left_after_its_purge": {"C*": 7.0, "C2*": 1.2, "MoO2*": 0.24}}, {"dose": "O2", "left_after_its_purge": {"O*": 21, "MoO3*": 0.23}}, {"dose": "H2", "gases_given_off_less_taken_up": {"H2(g)": -2.1, "H2O(g)": 2.1}, "left_after_its_purge": {"O*": 19, "MoO3*": 0.17}}]}, "simulated_window_up_to_400_°C": {"optB88-vdW": "none", "RPBE": "none", "rev-vdW-DF2, if every adsorbate crowds every other": "none", "caveat": "Within rev-vdW-DF2's window, a long dose of the precursor by itself favours solid C. It might go on decomposing on that solid, which the model can't show, so a real window may end far lower.", "solids_within_a_cycle": "The model keeps such atoms on top, for another dose to remove, so a real film may be less pure, or that solid.", "self-limited growth, without the window's other conditions": {"optB88-vdW": "none", "RPBE": "none"}}}